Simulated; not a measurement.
{"formula": "Ag3MnF8", "space_group": "C222", "property": "magnetic ground state among collinear orders", "method": {"name": "r²SCAN+U (U = 1.7 eV on Mn)", "program": "dft", "known_error": "On oxides and halides with a U in our tests, it told rightly whether a magnet has a net moment or is an antiferromagnet in 158 of 184, missed measured ordered moments by 0.3 μB on average, and gave an order to 10 of 11 that really have none. Its competing phases and elements may have used any of our builds. Put on one zero, their energies agreed within 0.13 meV per atom in nine of ten, but about one magnetic run in fifty ended in another state."}, "notes": ["The moments are spins alone, and a site's is that within a sphere whose radius is about 0.4 of its atom's shortest bond.", "A label such as Ag1 counts that element's sites, in the structure's order.", "The polarisation is averaged over about 0.1 eV."], "caution": "Some of these results are doubtful; see the notes after them.", "structure": {"cell": {"a": 5.555, "b": 10.588, "c": 6.802}, "sites": [["Ag", "2a", 0, 0, 0], ["Ag", "4k", 0.25, 0.25, 0.7555], ["Mn", "2d", 0, 0, 0.5], ["F", "4g", 0, 0.2033, 0], ["F", "4h", 0, 0.174, 0.5], ["F", "8l", 0.2271, 0.0059, 0.6901]], "relaxed_in": "r²SCAN+U (U = 1.7 eV on Mn)", "starting_structure": "a calculated one from the Alexandria database"}, "values": {"magnetic_order": "ferrimagnetic", "kind_of_order_is_decided_in_this_method": true, "net_moment_μB_per_formula_unit": 2.0, "magnetisation_T": 0.12, "site_moments_μB": {"Ag1": -0.25, "Ag2": -0.2, "Mn": 2.52, "F1": -0.12}, "spin_polarisation_at_fermi_level_percent": 97, "whole_band_gap_of_the_insulating_spin_eV": 2.04, "list_of_orders": [{"order": "parallel spins on Mn with Ag1 opposed", "energy_meV_per_magnetic_atom": -25}, {"order": "spins opposed in none of the Mn–Mn pairs at 5.56 Å, none at 5.98 Å and all at 6.80 Å", "energy_meV_per_magnetic_atom": -13.4}, {"order": "spins opposed in all of the Mn–Mn pairs at 5.56 Å, half at 5.98 Å and none at 6.80 Å", "energy_meV_per_magnetic_atom": -5.9}, {"order": "spins opposed in none of the Mn–Mn pairs at 5.56 Å, all at 5.98 Å and none at 6.80 Å", "energy_meV_per_magnetic_atom": -5.8}, {"order": "parallel spins", "energy_meV_per_magnetic_atom": 0}]}, "ground_state": {"method": "r²SCAN+U", "program": "dft", "energy_above_hull_meV_per_atom": 75}, "notes_on_the_results": {"notes": ["By their coarse meshes of k-points, the list's energies can be several meV off.", "In a separate calculation of its elastic constants at 0 K, a strain lowered the structure's energy, so it came out mechanically unstable. These values are for it undistorted.", "The crystal lies 75 meV per atom above another structure of this formula, one built by analogy with a form of Cd₃MnF₈, in space group R-3.", "The pairs that F bridges at over 140° are Ag–F–Ag at 4.33 Å (154°) and 4.45 Å (140°), all parallel.", "This is the lowest state found from 28 collinear starts. The list's distances and energies, per Mn, are from rougher runs with fewer k-points, on the structure relaxed from parallel spins. With the full k-points, and relaxed only where that promised a gain, the best other state whose large spins aren't parallel lies 11.5 meV per Mn higher. The list leaves out further states, from −3.0 up.", "The electrons with a U may settle in several states, and this is the lowest that a search found in this cell.", "It is a half-metal, with its gap in the minority spin.", "The crystal comes out as a metal with its U, which suits insulators: a U favours moments, and an order of charges or orbitals that would open a gap can be missed."]}}